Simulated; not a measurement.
{"formula": "La3ONS2", "space_group": "C2/m", "property": "lattice thermal conductivity", "of": {"temperature_K": 600}, "method": {"name": "the phonons' Boltzmann equation with three-phonon, four-phonon and isotope scattering, and wave-like tunnelling between branches, on forces from r²SCAN", "program": "The DFT code, phono3py 4.13 and FourPhonon 1.3, with our own scripts for the force constants", "known_error": "In our test of r²SCAN near 300 K on 44 crystals that are bonded in three dimensions, it lay typically 13% above single crystals' measured values and 50% above polycrystals', and one in ten was off by a factor of 2."}, "notes": ["The crystal is taken as perfectly ordered, and any mixing of its elements on one kind of site, as in a solid solution, would usually lower the conductivity, and greatly if their masses differ widely.", "The conductivity is a mean over directions, for the perfect lattice as it is at 0 K, whether or not that survives to this temperature.", "The force constants were fitted to the forces in 100 randomly displaced supercells, with Born charges found by perturbation theory with r²SCAN.", "The strongest bonds set the cubic forces' share, which says little of a loosely held atom.", "The carriers' medians are weighted by the heat that each mode carries, and that of the free path needn't be the product of the other two. These medians follow whichever modes still carry the heat, so more scattering can raise them.", "The carriers' speed along a direction is only its part that way, and the figures that name no direction are of the mean.", "Branches are counted from the lowest at each wavevector.", "The phonons' mesh has 630 wavevectors, and a listed mode's share of the heat is that of all its equivalent wavevectors together. The modes nearest Γ also stand for the longer waves that the mesh misses, so their shares, and those of the lowest frequencies, depend on the mesh.", "Tunnelling between branches is in the conductivity, and is left out of the shares of the heat and of the medians.", "An element's sites are numbered in the order in which the structure lists them.", "Wavevectors q are in the reciprocal axes of the conventional cell.", "The remaining notes are on the crystal's structure and ground state.", "The gap in r²SCAN is typically 20 to 30% too narrow, by our tests."], "structure": {"cell": {"a": 15.88, "b": 4.091, "c": 10.07, "beta": 97.78}, "sites": [["La", "4i", 0.0447, 0, 0.2696], ["La", "4i", 0.2014, 0, 0.6706], ["La", "4i", 0.3854, 0, 0.0481], ["O", "4i", 0.4663, 0, 0.8565], ["N", "4i", 0.1013, 0, 0.8105], ["S", "4i", 0.2108, 0, 0.1552], ["S", "4i", 0.369, 0, 0.5235]], "relaxed_in": "r²SCAN", "starting_structure": "a calculated one, made by putting other elements into a structure from the Materials Project or the Crystallography Open Database and relaxing it with the learned potential PET-OMat"}, "values": {"conductivity_W_per_m_K": 2.4, "conductivity_by_axis_W_per_m_K": {"a": 2.3, "b": 3.4, "c": 1.6}, "isotopically_pure_conductivity_W_per_m_K": 2.4, "conductivity_in_100_nm_grains_W_per_m_K": 1.9, "conductivity_by_axis_within_one_100_nm_grain_W_per_m_K": {"a": 1.8, "b": 2.7, "c": 1.2}, "frequency_below_which_heat_is_carried_in_100_nm_grains_cm-1": {"50%": 58, "90%": 141}, "percent_of_heat_by_the_lowest_three_branches_in_100_nm_grains": 64, "lattice_thermal_diffusivity_mm2_per_s": 1.4, "isochoric_heat_capacity_MJ_per_m3_K": 1.74, "heat_carriers": {"median_free_path_nm": 22, "median_speed_km_per_s": 2.4, "median_lifetime_ps": 8.4, "percent_of_heat_capacity_that_carries_half_the_heat": 1.2}, "heat_carriers_along_the_best_direction": {"median_speed_km_per_s": 1.9, "median_lifetime_ps": 7.7, "percent_of_heat_capacity_that_carries_half_the_heat": 1.1}, "heat_carriers_along_the_worst_direction": {"median_speed_km_per_s": 1.6, "median_lifetime_ps": 10, "percent_of_heat_capacity_that_carries_half_the_heat": 0.43}, "frequency_below_which_heat_is_carried_cm-1": {"50%": 50, "90%": 119}, "percent_of_heat_by_frequency_cm-1": {"0 to 25": 15, "25 to 50": 35, "50 to 75": 25, "75 to 100": 11, "100 to 125": 4, "125 to 150": 2, "150 to 175": 1, "175 to 200": 1, "200 to 225": 0, "225 to 250": 1, "over 250": 5}, "percent_of_heat_by_branch": {"1": 26, "2": 24, "3": 22, "4": 5, "5": 3, "6": 3, "7 to 42": 17}, "modes_that_carry_the_most_heat": [{"branch": 2, "at": "q = (0, 1/15, 1/7)", "equivalent_wavevectors": 4, "frequency_cm-1": 20, "speed_km_per_s": 2.7, "lifetime_ps": 74, "percent_of_heat": 3.0}, {"branch": 3, "at": "q = (1/3, 0, 0)", "equivalent_wavevectors": 2, "frequency_cm-1": 34, "speed_km_per_s": 4.8, "lifetime_ps": 25, "percent_of_heat": 2.5}, {"branch": 3, "at": "q = (0, 1/15, 0)", "equivalent_wavevectors": 2, "frequency_cm-1": 28, "speed_km_per_s": 5.1, "lifetime_ps": 28, "percent_of_heat": 2.3}, {"branch": 3, "at": "q = (1/3, 1/15, 0)", "equivalent_wavevectors": 4, "frequency_cm-1": 44, "speed_km_per_s": 4.8, "lifetime_ps": 13, "percent_of_heat": 1.9}, {"branch": 3, "at": "q = (0, 0, 1/7)", "equivalent_wavevectors": 2, "frequency_cm-1": 23, "speed_km_per_s": 5.0, "lifetime_ps": 25, "percent_of_heat": 1.6}, {"branch": 1, "at": "q = (0, 1/15, 1/7)", "equivalent_wavevectors": 4, "frequency_cm-1": 16, "speed_km_per_s": 2.3, "lifetime_ps": 54, "percent_of_heat": 1.6}, {"branch": 1, "at": "q = (0, 1/15, 0)", "equivalent_wavevectors": 2, "frequency_cm-1": 14, "speed_km_per_s": 2.5, "lifetime_ps": 73, "percent_of_heat": 1.5}, {"branch": 2, "at": "q = (1/3, 0, −1/7)", "equivalent_wavevectors": 2, "frequency_cm-1": 20, "speed_km_per_s": 2.5, "lifetime_ps": 60, "percent_of_heat": 1.4}], "heat_capacity_weighted_anharmonic_linewidth_percent_of_frequency": 3.9, "cubic_forces_at_classical_thermal_displacements_percent_of_harmonic": 21, "four_phonon_percent_of_heat_carrying_phonons_scattering": 11, "tunnelling_percent_of_conductivity": 11}, "ground_state": {"method": "r²SCAN", "program": "dft", "energy_above_hull_meV_per_atom": 4, "magnetic_order": "none"}, "notes_on_the_results": {"notes": ["The conductivity would be 15% higher without four-phonon scattering, and 1% lower in the relaxation-time approximation.", "Our own correction for the longest sound waves, which phono3py's mesh samples poorly, gives 10% of the conductivity.", "The grains' walls are taken to scatter every phonon. The conductivity in grains includes 0.26 W/(m K) of tunnelling, which was calculated again with the walls' scattering added to the modes' widths. The values by axis within one grain include tunnelling.", "Tunnelling isn't calculated again for the mean values without four-phonon scattering and with one isotope of each element, but is held at 0.26 W/(m K).", "By the fitted force constants, the lowest optical mode at Γ is 63 cm⁻¹, moving the atoms mostly along a, with 87% of its kinetic energy on La (58% on La1 and 24% on La2); and the lowest mode of the waves that double the cell, at q = (0, 0, 1/2), is 21 cm⁻¹, moving the atoms mostly along a, with 84% of its kinetic energy on La (36% on La1 and 28% on La3). Under 40 cm⁻¹ the fit can be off by tens of cm⁻¹, and can hide a weak instability. A mode can be low because its atoms are heavy, so these shares needn't show which atom is held most loosely.", "A separate calculation of its harmonic spectrum, by frozen waves, found no imaginary mode at its own wavevectors."]}, "run_times": {"this_property": ["Drawing of randomly displaced supercells: 2 s on 4 vCPUs (AMD EPYC).", "r²SCAN single point, 66 runs: from 9 s (56 atoms, 4 k-points) to 31 s (70 atoms, 2×2×2 k-mesh) on 16 vCPUs (AMD EPYC), summing to 16 min.", "r²SCAN single point, 38 runs: from 16 s (42 atoms, 4 k-points) to 34 s (70 atoms, 2 k-points) on 4 vCPUs (AMD EPYC), summing to 16 min.", "r²SCAN DFPT permittivity and Born charges with their ground state (14 atoms, 60 k-points, further k-points of its own for the field's response): 32 s on 16 vCPUs (AMD EPYC).", "phono3py and FourPhonon, phonon Boltzmann transport with three-phonon scattering and randomly sampled four-phonon processes, after a fit of force constants to given forces (14 atoms, 630 three-phonon q-points): 5.4 min on 16 vCPUs (AMD EPYC).", "Together these used 6.9 vCPU-hours."]}}